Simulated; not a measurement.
{"formula": "LiCl·H2O", "space_group": "Cmcm", "property": "point defect", "of": {"defect": "Tm on Li's site", "site": ["Li", "4a", 0, 0, 0]}, "method": {"name": "r²SCAN supercell at one k-point, searched from several starting structures in PBEsol, corrected for its size, and set against HSE06's band edges, with the 4f electrons of Tm held in the core, as many as Tm³⁺ has", "program": "VASP 6.6.1, with our DFT code for the band edges and the permittivity, and pydefect 0.10.1 for the correction", "known_error": "This sort of defect wasn't checked systematically, but donors' levels deeper than 0.1 eV were 0.4 eV from measured ones on average, and anion vacancies' 0.6 eV; any level at which the 4f shell of Tm gains or loses an electron is missing, and so is any charge that needs one; formation energies were 0.5 eV off for Schottky and Frenkel pairs, nearly all in halides, and a like calculation of neutral oxygen vacancies was 0.8 eV off."}, "notes": ["Only the nearest neighbours are listed, so longer bonds may be left out.", "The remaining notes are on the crystal's structure and ground state.", "The gap in r²SCAN is typically 20 to 30% too narrow, by our tests."], "caution": "Some of these results are doubtful; see the notes after them.", "values": {"stable_charges": null, "transition_levels": null, "formation_energy_with_fermi_level_at_valence_band_top_eV": null, "formation_energy_with_fermi_level_in_mid_gap_eV": null}, "structure": {"cell": {"a": 7.592, "b": 7.681, "c": 7.591}, "sites": [["Li", "4a", 0, 0, 0], ["Li", "4c", 0, 0.3197, 0.25], ["O", "8f", 0, 0.2652, 0.507], ["H", "16h", 0.1004, 0.3147, 0.5705], ["Cl", "8g", 0.2389, 0.0248, 0.25]], "relaxed_in": "r²SCAN", "starting_structure": "a measured one from the Crystallography Open Database"}, "ground_state": {"method": "r²SCAN", "program": "our DFT code", "energy_above_hull_meV_per_atom": 0, "magnetic_order": "none"}, "notes_on_the_results": {"notes": ["Charges from +2 to −2 were calculated, in a supercell of 80 atoms whose images lie 10.7 Å apart. There, at one mean-value k-point, away from Γ, VASP relaxed 18 defect structures with PBEsol, and then, with r²SCAN, the best at each charge that the defect held. A relaxation stops, often at its first step in the second functional, once it is predicted to gain under 4 meV more in the first or 8 meV in the second, and that gain is counted. One that runs out of steps may have up to 50 meV left. The size correction (after Kumagai and Oba) uses a static permittivity of 8.6 to 9.5 by axis. Of two sites it is on the one that is lowest at a charge of +2, by 0.26 eV in PBEsol. Its other charges were started only there, and on another site its levels may differ.", "The band edges are HSE06's, by our DFT code, 6.9 eV apart. Aligned by the mean electrostatic potential, HSE06's valence-band top lies 0.59 eV below r²SCAN's, and its conduction-band bottom 0.20 eV above r²SCAN's, whose gap is 6.15 eV with the supercell's settings. Unless it is said below, a deep level stays put while those edges move, so its depth changes by that edge's shift.", "The defect's levels aren't settled, since at a charge of −2 the whole cell rearranged. Started from the same rearrangement, the perfect supercell gains nothing that matters in PBEsol, so the rearrangement is the defect's own, and reaches too far for this cell.", "The study goes on without counting those runs of the defect, so none of the numbers below is settled. That leaves no calculated state at a charge of −2, though one there may be stable. It may lie far lower, so any formation energy below may be far too high, and any charge beyond those that were calculated is a guess. As the Fermi level rises through the gap, the defect's charge goes from +2 to 0. (+2/0) lies 3.91 eV above the valence-band top and 3.03 eV below the conduction-band bottom. It takes more than one electron at once (negative U), and there the charge +1 lies 1.46 eV higher.", "At a charge of +2, it has 2 O at 2.26 Å and 4 Cl at 2.55 to 2.61 Å, where Li had 2 O at 2.04 Å and 4 Cl at 2.63 Å. At a charge of 0, it has 1 H at 1.98 Å, 1 O at 2.10 Å and 4 Cl at 2.67 to 2.74 Å, where Li had 2 O at 2.04 Å and 4 Cl at 2.63 Å (of which 1 O is now 2.42 Å away), and lies 0.3 Å off the site, and one H atom has moved 1.2 Å off its site.", "Formation energy, not settled: 3.41 eV with the Fermi level in mid-gap (−3.53 eV at the valence-band top and 4.28 eV at the conduction-band bottom), under the conditions of growth that favour the defect most, with chemical potentials, counted from the elements at 0 K, of −7.76 eV for Tm and −2.94 eV for Li, in equilibrium with H₂ gas at 1000 K and 1 bar, solid LiCl from the Materials Project and solid Tm(OH)₂Cl from the Materials Project. Where the energy is below zero, the defect would form until it had moved the Fermi level. The competing phases have Tm only as trivalent, so a real phase with another valence could raise the defect's least cost.", "At a charge of −2 at least one starting structure didn't settle, or rearranged the whole cell, and is left out. The 4f electrons of Tm are held in the core, so any band edge, level or trapping that they would bring is left out.", "These further numbers aren't settled. A state at a charge of −2 isn't counted, since the whole cell rearranged. If it is counted, then by r²SCAN's own states, at +2, +1, 0, −1 and −2, (0/−2) lies 2.30 eV below the conduction-band bottom."]}, "run_times": {"this_property": ["Our DFT code, r²SCAN single point (20 atoms, 36 k-points): 7 s on 4 vCPUs (AMD EPYC).", "Our DFT code, HSE06 single point with band energies (20 atoms, 32 k-points, bands at 1 k-point): 22 s on 16 vCPUs (AMD EPYC).", "Our DFT code, r²SCAN single point with band energies (20 atoms, 108 k-points, bands at 4 k-points): 10 s on 4 vCPUs (AMD EPYC).", "Our DFT code, r²SCAN DFPT Γ-point phonons, permittivity and Born charges with their ground state (20 atoms, 36 k-points, further k-points of its own for the field's response): 22 s on 16 vCPUs (AMD EPYC).", "pydefect, finite-size charge corrections, 21 runs: 2 to 3 s each on 4 vCPUs, summing to 49 s.", "Its runs, timed or not, include those on the perfect crystal, and any on an element, but not those behind its hull of competing phases."]}}